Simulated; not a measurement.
{"formula": "ScIn2F5", "space_group": "C2/c", "property": "Bader charges", "method": {"name": "r²SCAN, with Bader's analysis of the density", "program": "our DFT code", "known_error": "In our tests on over 100 crystals, our DFT code's and VASP's mean charges of an element differed by 0.01 e in the median, and by about 0.3 e at most, in perchlorates, where our DFT code's match a calculation with all the electrons."}, "notes": ["A Bader charge is not an oxidation state: in a salt it's usually smaller, and in an alloy it also counts how the atoms share the space.", "Our own script averages the atoms' charges, and gives any maximum of the density on a bond between two like atoms of a non-metal or metalloid to those atoms.", "The remaining notes are on the crystal's structure and ground state.", "The gap of a halide in r²SCAN is typically 25 to 35% too narrow, by our tests."], "values": {"mean_charges_e": {"Sc": 2.25, "In": 0.9, "F": -0.81}, "mean_basin_volumes_Å3": {"Sc": 8.2, "In": 29.0, "F": 15.9}}, "structure": {"cell": {"a": 14.3, "b": 5.981, "c": 8.263, "beta": 124.32}, "sites": [["Sc", "4a", 0, 0, 0], ["In", "8f", 0.1914, 0.4986, 0.3573], ["F", "4e", 0, 0.0135, 0.25], ["F", "8f", 0.0907, 0.2813, 0.0781], ["F", "8f", 0.1464, 0.1755, 0.6461]], "relaxed_in": "r²SCAN", "starting_structure": "a calculated one from the Alexandria database"}, "ground_state": {"method": "r²SCAN", "program": "our DFT code", "energy_above_hull_meV_per_atom": 55, "magnetic_order": "none"}, "run_times": {"this_property": ["Our DFT code, r²SCAN single point with Bader charges (16 atoms, 160 k-points): 11 s on 16 vCPUs (AMD EPYC)."]}}